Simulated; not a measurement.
{"formula": "AgCuHgSiSe4", "space_group": "I-4", "property": "point defect", "of": {"defect": "Hg on Ag's site"}, "method": {"name": "r²SCAN supercell at one k-point, searched from several starting structures in PBEsol, corrected for its size, and set against HSE06's band edges", "program": "VASP 6.6.1, with our DFT code for the band edges and the permittivity, and pydefect 0.10.1 for the correction", "known_error": "This sort of defect wasn't checked systematically, but donors' levels deeper than 0.1 eV were 0.4 eV from measured ones on average, and anion vacancies' 0.6 eV; formation energies were 0.5 eV off for Schottky and Frenkel pairs, nearly all in halides, and a like calculation of neutral oxygen vacancies was 0.8 eV off."}, "notes": ["The remaining notes are on the crystal's structure and ground state.", "r²SCAN puts Cu's and Ag's filled d levels too high, so such a compound's gap is typically 0.6 to 1.1 eV too narrow, and can close."], "caution": "Some of these results are doubtful; see the notes after them.", "structure": {"cell": {"a": 5.864, "c": 11.209}, "sites": [["Ag", "2a", 0, 0, 0], ["Cu", "2b", 0, 0, 0.5], ["Hg", "2c", 0, 0.5, 0.25], ["Si", "2d", 0, 0.5, 0.75], ["Se", "8g", 0.2034, 0.2641, 0.6251]], "relaxed_in": "r²SCAN", "starting_structure": "a calculated one from the Open Quantum Materials Database"}, "values": {"host_band_gap_eV": 0.85, "stable_charges": [1, 0], "further_charges_may_be_stable": true, "transition_levels": [{"charges": "+1/0", "above_valence_band_eV": 0.84, "below_conduction_band_eV": 0.01, "kind": "shallow donor"}], "formation_energy_with_fermi_level_at_valence_band_top_eV": {"+1": -0.49, "0": 0.35}, "formation_energy_with_fermi_level_in_mid_gap_eV": -0.07, "growth_for_these_energies": {"favours_the_defect": "most", "chemical_potentials_from_elements_at_0_K_eV": {"Hg": 0.0, "Ag": 0.0}, "in_equilibrium_with": ["the phases into which the crystal would decompose, in its place", "elemental Hg", "solid Hg₂SiSe₄ (structure by analogy)", "solid Cu₂HgSiSe₄ from the Materials Project"]}, "opposite_growth": {"chemical_potentials_from_elements_at_0_K_eV": {"Hg": -0.06, "Ag": -0.03}, "in_equilibrium_with": ["the phases into which the crystal would decompose, in its place", "solid SiSe₂ from the Materials Project", "solid Ag₈SiSe₆ from Alexandria", "solid Hg₂SiSe₄ (structure by analogy)", "solid Cu₃SiSe₄ from OQMD"], "adds_to_formation_energy_eV": 0.03}}, "ground_state": {"method": "r²SCAN", "program": "our DFT code", "energy_above_hull_meV_per_atom": 8, "magnetic_order": "none"}, "notes_on_the_results": {"notes": ["Charges from +1 to −1 were calculated, in a supercell of 48 atoms whose images lie 10.8 Å apart. There, at one mean-value k-point, away from Γ, VASP relaxed seven defect structures with PBEsol, and then, with r²SCAN, the best at each charge that the defect held. A relaxation stops, often at its first step in the second functional, once it is predicted to gain under 4 meV more in the first or 8 meV in the second, and that gain is counted. One that runs out of steps may have up to 50 meV left. The size correction (after Kumagai and Oba) uses a static permittivity of 11.9 to 18.4 by axis, from our DFT code's perturbation theory with r²SCAN. That functional gives this crystal a direct gap of only 0.17 eV, so the permittivity is a rough one, from a coarse k-mesh that avoids the points of high symmetry.", "Aligned by the mean electrostatic potential, HSE06's valence-band top lies 0.51 eV below r²SCAN's, and its conduction-band bottom 0.17 eV above r²SCAN's, whose gap is 0.17 eV with the supercell's settings. These values leave out spin–orbit coupling, which narrows the ground state's gap by 0.04 eV. Unless it is said below, a deep level stays put while those edges move, so its depth changes by that edge's shift.", "The level (+1/0) is shallow: no deeper state of its electron was found by a search that began in PBEsol, and a hydrogen-like model with a calculated band mass of 0.095 free-electron masses binds it by under 0.01 eV.", "At a charge of +1, it has 4 Se at 2.70 Å, where Ag had 4 Se at 2.63 Å.", "These energies put the crystal 8 meV per atom above its competing phases of other formulas, which is within the functional's error, so it is taken as level with them, which narrows the chemical potentials' range or fixes them.", "At a charge of −1 the extra electrons spread widely from each of the search's usual starting structures that settled in PBEsol, whose conduction band lies too low. So three distorted starting structures were relaxed again at a k-point where that band lies 0.61 eV higher. None gave a settled structure with those electrons localised in the gap. A DX centre isn't ruled out.", "With the Fermi level less than 0.49 eV above the valence-band top its energy is below zero, so it would form until it had pushed the Fermi level back.", "With so narrow a gap in r²SCAN the bands are far from parabolic, so the band mass is rough, and so is a shallow level's depth. Only the nearest neighbours are listed, so longer bonds may be left out."]}, "run_times": {"this_property": ["Our DFT code, r²SCAN single point (8 atoms, 4×4×4 k-mesh): 10 s on 4 vCPUs (AMD EPYC).", "Our DFT code, HSE06 single point with band energies, 2 runs (8 atoms, 75 k-points): 58 s (bands at 2 k-points) and 87 s (bands at 3 k-points) on 16 vCPUs (AMD EPYC).", "Our DFT code, HSE06 single point (8 atoms, 75 k-points): 43 s on 16 vCPUs (AMD EPYC).", "Our DFT code, r²SCAN single point with band energies (8 atoms, 5×5×5 k-mesh, bands at 4 k-points): 13 s on 4 vCPUs (AMD EPYC).", "Our DFT code, r²SCAN DFPT permittivity and Born charges with their ground state (8 atoms, 4×4×4 k-mesh): 3.9 min on 16 vCPUs (AMD EPYC).", "Our DFT code, r²SCAN DFPT Γ-point phonons with their ground state (8 atoms, 4×4×4 k-mesh): 9.1 min on 16 vCPUs (AMD EPYC).", "pydefect, finite-size charge corrections, 6 runs: 2 to 3 s each on 4 vCPUs (AMD EPYC), summing to 14 s.", "Its runs, timed or not, include those on the perfect crystal, and any on an element, but not those behind its hull of competing phases."]}}